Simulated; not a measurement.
{"series": "AlH(Cp)* (Cp is cyclopentadienyl, C5H5), on the clean faces of conductors", "what_changes": "the face", "about": "These values are gathered from the members' own records, and the series may have further members that aren't given here. A pair of members is compared in the methods that have both. The methods disagree on it if two put it in opposite orders, each by more than any stated margin, and it's otherwise too close to tell if one is within that margin. Signs are counted likewise. A percentage is null where the mean size is within the margin. Agreement between methods doesn't show that they're right.", "quantities": [{"quantity": "the energy of Al(solid) + 5 CH4(g) → AlH(Cp)* + 7 H2(g), in eV", "methods_and_checks": ["Plane-wave PAW DFT. rev-vdW-DF2 made the structures and vibrations, from starts that learned potentials proposed, and r²SCAN+rVV10, optB88-vdW and RPBE are single points on those structures. optB88-vdW is close kin to rev-vdW-DF2, so their agreement shows little, and RPBE has no dispersion, so it binds large fragments too weakly. A star marks what is adsorbed. Each fragment is alone in its cell on a clean face, where a film that grows is crowded and rough. Energies are electronic, with no zero-point energy unless they say so. Against 9 binding energies of H, O and small molecules on Ru, Rh and Ir, derived from measurements, the mean absolute error was 0.33 eV (29% of the mean size) in rev-vdW-DF2, 0.49 (43%) in r²SCAN+rVV10, 0.33 (29%) in optB88-vdW and 0.29 (25%) in RPBE. In rev-vdW-DF2, all of them were too strong. RPBE's error is mostly that of NH₃ and two alkanes, which it binds too weakly or not at all. In rev-vdW-DF2, 7 differences between them of over 0.2 eV (0.61 on average) were 25% off, and 100% had the right sign. So rev-vdW-DF2 missed our pass mark (0.2 eV and 25%, with differences under 50% off and 85% right in sign). Trends between faces are barely tested. No measured case had a halogen, a precursor or a large ligand, or was on Mo or a compound. In all 26 whole reactions that were checked against tabulated enthalpies (of metal halides, carbonyls and RuO₄), all four methods put the way from the gaseous precursor to the film too far uphill, by a mean 1.6 to 1.9 eV a molecule (47% to 57% of the mean size). Their spread doesn't show this error, and how it's shared among the steps is unknown."], "members": [{"member": "Al₃Sc(111)", "rev-vdW-DF2": 4.68, "r²SCAN+rVV10": 5.35, "optB88-vdW": 4.57, "RPBE": 5.91}, {"member": "Al₃Ta(110)", "rev-vdW-DF2": 4.78, "r²SCAN+rVV10": 5.45, "optB88-vdW": 4.69, "RPBE": 6.17}, {"member": "Al₃Ti(110)", "rev-vdW-DF2": 4.61, "r²SCAN+rVV10": 5.29, "optB88-vdW": 4.52, "RPBE": 5.98}, {"member": "CoAl(110)", "note": "It has a ring that lies on the slab, and holds its Al by only one carbon, so it's well on the way to splitting.", "rev-vdW-DF2": 3.36, "r²SCAN+rVV10": 3.64, "optB88-vdW": 3.52, "RPBE": 5.48}, {"member": "IrAl(110)", "note": "It has a ring that lies on the slab, and holds its Al by only one carbon, so it's well on the way to splitting.", "rev-vdW-DF2": 3.13, "r²SCAN+rVV10": 3.44, "optB88-vdW": 3.27, "RPBE": 5.1}, {"member": "NiAl(100)", "note": "It has a ring that lies on the slab, and holds its Al by only one carbon, so it's well on the way to splitting.", "rev-vdW-DF2": 3.59, "r²SCAN+rVV10": 4.26, "optB88-vdW": 3.41, "RPBE": 5.43}, {"member": "NiAl(110)", "note": "In DFT 3 of its 5 starts didn't stay whole, and the lowest of those became Al(Cp)* + H*, so this minimum may be a high and short-lived one, whose energy is no guide to how strongly the face binds it.", "rev-vdW-DF2": 4.68, "r²SCAN+rVV10": 5.2, "optB88-vdW": 4.57, "RPBE": 6.0}, {"member": "Ni₂Al₃(10-11)", "rev-vdW-DF2": 4.63, "r²SCAN+rVV10": 5.33, "optB88-vdW": 4.44, "RPBE": 6.12}, {"member": "RhAl(110)", "note": "It has a ring that lies on the slab, and holds its Al by only one carbon, so it's well on the way to splitting. In DFT 3 of its 7 starts didn't stay whole, and the lowest of those became Al(Cp)* + H*, so this minimum may be a high and short-lived one, whose energy is no guide to how strongly the face binds it.", "rev-vdW-DF2": 3.75, "r²SCAN+rVV10": 4.21, "optB88-vdW": 3.82, "RPBE": 5.74}, {"member": "RuAl(100)", "rev-vdW-DF2": 5.06, "r²SCAN+rVV10": 5.74, "optB88-vdW": 4.9, "RPBE": 6.39}, {"member": "RuAl(110)", "note": "It has a ring that lies on the slab, and holds its Al by only one carbon, so it's well on the way to splitting. In DFT 3 of its 5 starts didn't stay whole, and the lowest of those became Al(Cp)* + H*, so this minimum may be a high and short-lived one, whose energy is no guide to how strongly the face binds it.", "rev-vdW-DF2": 2.99, "r²SCAN+rVV10": 3.52, "optB88-vdW": 3.08, "RPBE": 5.06}, {"member": "γ-TiAl(110)", "rev-vdW-DF2": 4.58, "r²SCAN+rVV10": 5.22, "optB88-vdW": 4.47, "RPBE": 5.92}, {"member": "η₂-CuAl(001)", "rev-vdW-DF2": 4.87, "r²SCAN+rVV10": 5.64, "optB88-vdW": 4.64, "RPBE": 6.19}, {"member": "θ-CuAl₂(001)", "rev-vdW-DF2": 5.1, "r²SCAN+rVV10": 5.8, "optB88-vdW": 4.93, "RPBE": 6.15}, {"member": "θ-CuAl₂(101)", "note": "In DFT 2 of its 5 starts didn't stay whole, and the lowest of those became Al(Cp)* + H*, so this minimum may be a high and short-lived one, whose energy is no guide to how strongly the face binds it.", "rev-vdW-DF2": 5.02, "r²SCAN+rVV10": 5.62, "optB88-vdW": 4.91, "RPBE": 6.19}], "agreement": {"margin": 0.05, "all methods but RPBE": {"on_each_member's_sign": {"agree": 15, "disagree": 0}, "on_each_pair's_order": {"agree": 88, "disagree": 4, "too_close_to_tell": 13}}, "all methods": {"on_each_member's_sign": {"agree": 15, "disagree": 0}, "on_each_pair's_order": {"agree": 82, "disagree": 9, "too_close_to_tell": 14}}, "r²SCAN+rVV10 against rev-vdW-DF2": {"on_each_member's_sign": {"agree": 15, "disagree": 0}, "on_each_pair's_order": {"agree": 92, "disagree": 2, "too_close_to_tell": 11}, "mean_difference": 0.592, "mean_absolute_difference_as_percent_of_the_mean_size": 13.7, "mean_absolute_difference_in_changes_between_members_as_percent_of_their_mean_size": 19.1}, "optB88-vdW against rev-vdW-DF2": {"on_each_member's_sign": {"agree": 15, "disagree": 0}, "on_each_pair's_order": {"agree": 92, "disagree": 1, "too_close_to_tell": 12}, "mean_difference": -0.0727, "mean_absolute_difference_as_percent_of_the_mean_size": 3.1, "mean_absolute_difference_in_changes_between_members_as_percent_of_their_mean_size": 16.9}, "RPBE against rev-vdW-DF2": {"on_each_member's_sign": {"agree": 15, "disagree": 0}, "on_each_pair's_order": {"agree": 84, "disagree": 1, "too_close_to_tell": 20}, "mean_difference": 1.53, "mean_absolute_difference_as_percent_of_the_mean_size": 35.5, "mean_absolute_difference_in_changes_between_members_as_percent_of_their_mean_size": 49.2}}}]}